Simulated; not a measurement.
{"formula": "PbSnH2Cl8", "space_group": "C2/m", "property": "effective masses", "method": {"name": "r²SCAN+rVV10 without spin–orbit coupling or phonons, as the bare bands' conductivity masses, averaged over each edge's carriers at 300 K", "program": "The DFT code and BoltzTraP2 26.3.1"}, "notes": ["A carrier's mass is the harmonic mean over directions.", "The distance to the next band is the least at one k-point, among the states within 0.1 eV of the edge.", "Spin–orbit coupling on its heavy atoms can change the masses markedly.", "Coordinates of k are in the reciprocal axes of the conventional cell.", "The remaining notes are on the crystal's structure and ground state.", "Without spin–orbit coupling, the gap in r²SCAN+rVV10 of a halide of Tl or Pb is typically about 10% too narrow."], "caution": "Some of these results are doubtful; see the notes after them.", "values": {"electron_mass_mₑ": 4.0, "electron_masses_by_direction_mₑ": {"along b": 1.7, "at 18° from c": 8.4, "at 18° from the normal to the bc plane": 31}, "electron_density_of_states_mass_mₑ": 6.5, "effective_density_of_conduction_states_at_300_K_per_cm3": 4.1e+20, "conduction_bottom_at": "near k = (0.73, 0, 0.03)", "distance_to_the_next_conduction_band_eV": 1.03, "hole_mass_mₑ": 1.4, "hole_masses_by_direction_mₑ": {"along c": 0.55, "along b": 4.1, "normal to the bc plane": 30}, "hole_density_of_states_mass_mₑ": 4.7, "effective_density_of_valence_states_at_300_K_per_cm3": 2.5e+20, "valence_top_at": "near k = (0.02, 0.4, −0.5)", "distance_to_the_next_valence_band_eV": 0.08}, "structure": {"cell": {"a": 10.275, "b": 7.369, "c": 7.973, "beta": 95.19}, "sites": [["Pb", "2a", 0, 0, 0], ["Sn", "2c", 0, 0, 0.5], ["H", "4i", 0.268, 0, 0.7879], ["Cl", "4i", 0.235, 0, 0.5299], ["Cl", "4i", 0.2885, 0, 0.9561], ["Cl", "8j", 0.0008, 0.2405, 0.7174]], "relaxed_in": "r²SCAN+rVV10", "starting_structure": "a calculated one from the Alexandria database"}, "ground_state": {"method": "r²SCAN+rVV10", "program": "dft", "energy_above_hull_meV_per_atom": 18, "magnetic_order": "none"}, "notes_on_the_results": {"notes": ["The remaining notes are on the crystal's structure and ground state.", "The crystal's relaxation began in space group P-1 with 12 atoms in the primitive cell, and ended within 0.03 Å of the higher symmetry of space group C2/m."], "on_the_method": {"known_error": "We have no test on bands as narrow as its electrons', whose masses depend strongly on the functional, and whose real carriers often hop as small polarons, while in our tests the holes' masses of nine semiconductors were 13% off HSE06's."}}, "run_times": {"this_property": ["r²SCAN+rVV10 single point with band energies, 5 runs (12 atoms, 36 k-points): from 5 s (bands at 267 k-points) to 18 s (bands at 320 k-points) on 16 vCPUs, summing to 57 s.", "r²SCAN+rVV10 single point with band energies (12 atoms, 36 k-points, bands at 2 k-points): 15 s on 4 vCPUs (Intel Xeon).", "BoltzTraP2, band interpolation and Boltzmann transport (12 atoms, 4 bands, 622 irreducible k-points): 10 s on 4 vCPUs (AMD EPYC).", "Together these used 17 vCPU-minutes."]}}